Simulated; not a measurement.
{"formula": "InPS4", "space_group": "I-4", "property": "the gap in a hybrid whose exact exchange follows the crystal's screening at every distance", "method": {"name": "a range-separated dielectric-dependent hybrid, starting from the crystal as relaxed in r²SCAN", "program": "dft", "run_in": "DD-RSH-CAM with spin–orbit coupling", "in_general": "DD-RSH-CAM (Chen et al., 2018, Phys. Rev. Materials 2, 073803) has full exact exchange at short range, and at long range a share 1/ε∞, by r²SCAN. Elements beyond Ni bring spin–orbit coupling, except beside some lanthanides. Zero-point motion is omitted. On 37 semiconductors without O or Cu, at measured cells, its mean error was 0.16 eV, and plain HSE06's 0.22. Many oxides' gaps are 0.5 to 1 eV too wide. The DFT code gives the permittivity, the screening and the levels. Our own scripts fit the range, and find the band edges, taking levels between the k-mesh's points from a like hybrid of shorter range."}, "notes": ["The DFT code calculated the crystal as relaxed in r²SCAN, with no atom moved, and made its orbitals self-consistent in the dielectric-dependent hybrid DD-RSH-CAM. Here its share of exact exchange falls from 100% at short range to 19.6% at long range, and the rest is PBE's. The share is half way down when two electrons are 0.39 Å apart."], "values": {"band_gap_by_DD-RSH-CAM_in_eV": 4.17, "excess_of_the_least_direct_gap_over_the_band_gap_by_DD-RSH-CAM_in_eV": 0.18, "electronic_permittivity_by_r²SCAN": 5.11, "inverse_range_of_the_screening_in_Å⁻¹": 1.22}, "structure": {"cell": {"a": 5.757, "c": 9.043}, "sites": [["In", "2a", 0, 0, 0], ["P", "2c", 0, 0.5, 0.25], ["S", "8g", 0.1953, 0.2688, 0.3693]], "relaxed_in": "r²SCAN", "starting_structure": "a measured one from the Crystallography Open Database"}, "notes_on_the_results": {"notes": ["The share at long range is the inverse of the electronic permittivity, which by perturbation theory in r²SCAN is 5.11, the mean of the principal values 5.03, 5.03 and 5.29.", "The inverse range, μ = 1.22 Å⁻¹, is fitted to the screening, as calculated at 624 wavevectors in the random-phase approximation on r²SCAN's bands.", "Band gap in DD-RSH-CAM, with spin–orbit coupling: 4.17 eV, indirect, from the zone-boundary point k = (0.5, 0.5, 0) to Γ. The least direct gap is 4.36 eV, at the zone-boundary point k = (0.5, 0.5, 0). Without the coupling the band gap is 4.18 eV. Here k is in the reciprocal axes of the conventional cell."]}, "run_times": {"this_calculation": ["r²SCAN DFPT permittivity and Born charges with their ground state (6 atoms, 5×5×5 k-mesh, 5×5×5 k-mesh for the density and further k-points of its own for the field's response): 7 s on 16 vCPUs (Intel Xeon).", "RPA@r²SCAN dielectric matrix at one q-point with its ground state (6 atoms, 4 k-points, 1,345 empty bands, 150 eV screening cutoff): 21 s on 16 vCPUs (AMD EPYC).", "DD-RSH-CAM single point (6 atoms, 4×4×4 k-mesh): 11 s on 16 vCPUs (AMD EPYC).", "DD-RSH-CAM's screened stand-in single point with band energies (6 atoms, 4×4×4 k-mesh, bands at 1 k-point): 23 s on 16 vCPUs (AMD EPYC).", "r²SCAN+SOC single point with band energies (6 atoms, 4×4×4 k-mesh, with a search for the band edges over many further k-points): 4 s on 16 vCPUs (AMD EPYC).", "DD-RSH-CAM+SOC single point (6 atoms, 4×4×4 k-mesh): 93 s on 16 vCPUs (AMD EPYC).", "Together these used 42 vCPU-minutes."]}}